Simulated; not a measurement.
{"formula": "Sc4Np4O11", "space_group": "Pm", "property": "relaxed structure and formation energy", "method": {"name": "r²SCAN", "program": "dft", "known_error": "On compounds of Pa to Cm in our tests, with or without rVV10, it missed over 50 measured formation enthalpies by 0.07 to 0.08 eV per atom and 147 volumes by 2.2% on average."}, "notes": ["The values with spin–orbit coupling rest on a further run, with no atom moved and the spins started along c. All the others leave it out. With Pa to Cm we haven't tested the coupling's effect on the formation energy against measurement, and it can differ much between functionals and between programs.", "The hull is built from a list of measured and predicted phases of these elements, in the same method. Most of those were relaxed by a learned potential and then loosely by DFT, which in a few left the potential's cell as it was.", "In our tests the cohesive energies of 22 transition metals missed by 0.4 eV per atom on average, and a compound carries its elements' errors in proportion.", "In our tests the cohesive energies of Th to Cm missed by up to 1 eV per atom.", "A label such as Sc1 counts that element's sites, in the structure's order.", "The formation energy is relative to hcp Sc (ferromagnetic in r²SCAN, unlike the real metal; the moments lower that metal by about 40 meV per Sc atom), α-Np and O₂ molecules.", "Our list of phases has no other structure of this formula, so none was compared.", "A partly filled 5f shell has several states in r²SCAN, and a calculation can end in one that is up to 0.1 eV per atom above the lowest, with another gap and another ranking of the magnetic orders.", "The moments on neptunium are the spins alone, without the orbital moment, which opposes the spin and is usually as large or larger. The real moments on neptunium, and their order, may be quite different, or they may vanish.", "Neptunium has no stable isotope, so this crystal is radioactive.", "Its gap is called direct or indirect in the zone of the magnetic cell, which is twice as large as the crystal's primitive cell and folds its bands. r²SCAN puts the filled 5f levels of neptunium too high and the empty ones too low, so the real gap may be much wider than r²SCAN's, as it was by 1.5 to 2 eV in our tests of three dioxides.", "r²SCAN can choose the wrong magnetic order, or give one to a crystal that really has none."], "values": {"formation_energy_eV_per_atom": -3.505, "energy_above_hull_meV_per_atom": 48, "cohesive_energy_eV_per_atom": 6.92, "band_gap_eV": 0.8, "gap_is_direct": true, "least_direct_gap_eV": 0.8, "density_g_per_cm3": 8.38, "volume_Å3_per_atom": 13.59, "magnetic_order": "antiferromagnetic", "kind_of_order_is_decided_in_this_method": true, "net_moment_μB_per_formula_unit": 0.0, "formation_energy_with_spin_orbit_eV_per_atom": -3.46, "band_gap_with_spin_orbit_eV": 0.75, "dimensions_of_bonding": 3, "is_polar": true, "nearest_neighbours_Å": {"Sc–O": 2.08, "Np–O": 2.3}, "neighbours": {"Sc1": "5 O at 2.09 to 2.12 Å and 6 Np at 3.27 to 3.57 Å [ScO₅ square pyramid]", "Sc2": "6 O at 2.08 to 2.12 Å [ScO₆ octahedron]", "Np1 and Np2": "8 O at 2.31 to 2.77 Å [more O from 3.37 Å]", "Np3": "7 O at 2.32 to 2.83 Å and 6 Sc (2 at 3.27, 2 at 3.32 and 2 at 3.57 Å)", "Np4": "7 O (1 at 2.30, 2 at 2.36 and 4 at 2.76 Å) and 2 Sc at 3.28 Å [1 more O at 3.38 Å]", "O1, O2 and O3": "2 Sc at 2.08 to 2.10 Å and 2 Np at 2.30 to 2.50 Å", "O4, O5, O6 and O7": "2 Sc at 2.09 to 2.12 Å and 3 Np (1 at 2.32 to 2.37 and 2 at 2.67 to 2.83 Å)"}, "shortest_distances_of_other_pairs_Å": {"Np–Np": 3.88, "Sc–Sc": 3.98}, "lowest_mixture_of_other_formulas": [{"formula": "ScNpO3", "space_group": "Pnma", "share_of_atoms": 0.877, "formation_energy_eV_per_atom": -3.665, "structure_is_from": "OQMD"}, {"formula": "Sc2O3", "space_group": "Ia-3", "share_of_atoms": 0.088, "formation_energy_eV_per_atom": -3.857, "structure_is_from": "the Materials Project"}, {"formula": "Np", "share_of_atoms": 0.035}], "energy_above_that_mixture_meV_per_atom": 48}, "structure": {"cell": {"a": 5.587, "b": 7.974, "c": 5.797, "beta": 90.15}, "sites": [["Sc", "2c", 0, 0.25, 0], ["Sc", "2c", 0.4973, 0.2507, 0.5003], ["Np", "1a", 0.0067, 0, 0.553], ["Np", "1a", 0.4902, 0, 0.0529], ["Np", "1b", 0.5278, 0.5, 0.9471], ["Np", "1b", 0.9912, 0.5, 0.45], ["O", "1a", 0.602, 0, 0.4636], ["O", "1a", 0.8916, 0, 0.9614], ["O", "1b", 0.3927, 0.5, 0.5348], ["O", "2c", 0.1867, 0.2003, 0.3062], ["O", "2c", 0.3059, 0.1975, 0.8072], ["O", "2c", 0.6884, 0.2994, 0.1922], ["O", "2c", 0.8071, 0.301, 0.6919]], "relaxed_in": "r²SCAN", "before_relaxation": {"source": "a calculated one from the Open Quantum Materials Database", "space_group": "Pm", "cell": {"a": 5.604, "b": 7.987, "c": 5.804, "beta": 90.02}, "sites": [["Sc", "2c", 0, 0.2511, 0], ["Sc", "2c", 0.5001, 0.2507, 0.5001], ["Np", "1a", 0.0102, 0, 0.5529], ["Np", "1a", 0.4893, 0, 0.0521], ["Np", "1b", 0.5209, 0.5, 0.9488], ["Np", "1b", 0.9906, 0.5, 0.4516], ["O", "1a", 0.6006, 0, 0.4643], ["O", "1a", 0.8984, 0, 0.964], ["O", "1b", 0.4021, 0.5, 0.5348], ["O", "2c", 0.1937, 0.2015, 0.3017], ["O", "2c", 0.3044, 0.1998, 0.8043], ["O", "2c", 0.6959, 0.3004, 0.1966], ["O", "2c", 0.8055, 0.2987, 0.6954]]}}, "notes_on_the_results": {"notes": ["DFT reaches this structure both by itself and after a learned potential has taken the relaxation's first steps. No distortion of lower symmetry was looked for, except any that an order of spins or orbitals brings, so the crystal may be unstable against one.", "Through its 5 O, Sc1 shares a face with 1 Np, edges with 4 Np, and corners with 5 Sc (Sc–O–Sc 144 to 146°) and 3 Np. Through its 6 O, Sc2 shares faces with 2 Np, edges with 4 Np, and corners with 6 Sc (Sc–O–Sc 145 to 146°) and 2 Np. Through their 8 O, Np1 and Np2 each share faces with 2 Sc, edges with 4 Sc and 4 Np, and corners with 2 Sc and 6 Np. Through its 7 O, Np3 shares faces with 2 Sc, edges with 2 Sc and 4 Np, and corners with 4 Sc and 5 Np. Through its 7 O, Np4 shares edges with 6 Sc and 4 Np, and corners with 2 Sc and 5 Np."]}, "run_times": {"relaxation_and_ground_state": ["The learned potential PET-OMat, first guess at the structure, which DFT may not use (19 atoms): 9 s on 4 vCPUs (Intel Xeon).", "r²SCAN single point, 2 runs (19 atoms, 36 k-points, spin-polarised): 2.6 to 2.8 min each on 4 vCPUs (Intel Xeon).", "r²SCAN single point, 45 runs (spin-polarised): from 48 s (19 atoms, 72 k-points, light settings) to 16 min (38 atoms, 96 k-points) on 16 vCPUs, summing to 2.9 h.", "r²SCAN relaxation, 6 runs (spin-polarised): from 3.1 min (19 atoms, 36 k-points, 5 steps) to 18 min (38 atoms, 45 k-points, 7 steps) on 16 vCPUs (Intel Xeon), summing to 58 min.", "r²SCAN single point with band energies, 3 runs (38 atoms, spin-polarised): from 8.8 min (30 k-points, bands at 12 k-points) to 35 min (96 k-points, bands at 169 k-points) on 16 vCPUs (Intel Xeon), summing to 56 min.", "r²SCAN+SOC single point with band energies (38 atoms, 30 k-points, bands at 12 k-points): 67 min on 16 vCPUs (Intel Xeon).", "Together these used 94 vCPU-hours."]}}